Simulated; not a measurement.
{"formula": "Rb3YF6", "space_group": "Fm-3m", "property": "large polarons", "method": {"name": "r²SCAN, by Fröhlich's model and Feynman's solution of it, from the band masses, the Born charges and the vibrations at Γ", "program": "dft", "known_error": "In our tests on six simple semiconductors and halides, the electrons' coupling lay within 20% of the value that follows from measurements in five (listed by Devreese, arXiv:cond-mat/0004497) and was half of it in CuCl (whose measured phonon we took from memory), and holes, edges of d or f bands and compounds of Pb, Bi or Po weren't tested."}, "notes": ["Masses are in electron masses, at the polar phonons' energy from each band edge, and α is the Fröhlich coupling. The model leaves out short-range forces, which can trap a carrier whatever its α.", "The remaining notes are on the crystal's structure and ground state.", "The gap of a halide in r²SCAN is typically 25 to 35% too narrow, by our tests."], "caution": "Some of these results are doubtful; see the notes after them.", "values": {"electron_frohlich_coupling": null, "electron_polaron_binding_meV": null, "electron_polaron_mass_m_e": null, "hole_frohlich_coupling": null, "hole_polaron_binding_meV": null, "hole_polaron_mass_m_e": null, "mean_longitudinal_polar_phonon_meV": null}, "structure": {"cell": {"a": 9.566}, "sites": [["Rb", "4a", 0, 0, 0], ["Rb", "8c", 0.25, 0.25, 0.25], ["Y", "4b", 0.5, 0.5, 0.5], ["F", "24e", 0.2745, 0, 0]], "relaxed_in": "r²SCAN", "starting_structure": "a calculated one from the Materials Cloud three-dimensional crystals database, as copied in the data set Massive Atomic Diversity"}, "ground_state": {"method": "r²SCAN", "program": "dft", "energy_above_hull_meV_per_atom": 66, "magnetic_order": "none"}, "notes_on_the_results": {"notes": ["A vibration at Γ is imaginary, at 100i cm⁻¹, so the crystal would distort. That vibration's kinetic energy is 100% F.", "ε∞ is 1.96. What follows is for the undistorted crystal, and leaves out any vibration that stays imaginary with the long wave's own field. By the others, 1/ε∞ − 1/ε₀, as a mean over directions, is 0.639, which is over 1/ε∞, as it can be only in an unstable crystal. The longitudinal polar modes that screen most lie between 8 and 60 meV. One mean stands for them only roughly. Of all this, only ε∞ counts as a value.", "Electrons, at Γ: the conductivity mass is 0.54, and α uses ⟨√m⟩² = 0.54. Summed over the polar modes, α is 14.10, and with a mean phonon of 17 meV the length √(ħ/2mω) is 20.2 Å. The polaron is bound by 415 meV, and its mass is 320. The polaron's binding and mass are unsure, since so strongly coupled a carrier may well trap itself and hop, which a large polaron's model doesn't describe. None of these numbers for the electrons counts as a value, since the crystal would distort.", "Holes, at W: their bands are flat in some direction, so they have no mass, and the model doesn't apply.", "The remaining notes are on the crystal's structure and ground state.", "Another structure of this formula, one built by analogy with a form of K₃YF₆, in space group P2_1/c, lies 57 meV per atom below the crystal."]}, "run_times": {"this_property": ["r²SCAN DFPT Γ-point phonons, permittivity and Born charges with their ground state (10 atoms, 4×4×4 k-mesh, further k-points of its own for the field's response): 18 s on 16 vCPUs (AMD EPYC).", "r²SCAN single point with band energies, 2 runs (10 atoms, 4×4×4 k-mesh): 11 s (bands at 49 k-points) and 12 s (bands at 56 k-points) on 4 vCPUs (Intel Xeon).", "Together these used 6.3 vCPU-minutes."]}}